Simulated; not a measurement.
{"material": "amorphous Sb₄₈Ga₈Te₄₄", "nominal_atomic_percent": {"Ga": 8.0, "Sb": 48.0, "Te": 44.0}, "how_its_cells_were_made": "A learned potential (a NEP) cooled 6 melts of about 100 atoms (starting temperature 1200 K) at 0.7 K/ps, under 0.3 GPa, and another, PET-MAD, annealed them. VASP, in r²SCAN+rVV10 without spin, then relaxed each glass's atoms and volume at 0 K. The melts were cooled under a load, which was chosen to bring six trial glasses near their measured densities. So fast a quench leaves more disorder than a real glass has, and the composition may really crystallise or unmix.", "cell": "Number 4 of 6. One cell's values scatter about the glass's.", "atoms_in_the_cell": {"Ga": 8, "Sb": 48, "Te": 44}, "structure": {"method": "A learned potential's quench, last relaxed in r²SCAN+rVV10 by our DFT code.", "cubic_cell_side_angstrom": 15.036, "positions_angstrom": {"Ga": [[8.45, 8.12, 4.46], [12.5, 1.69, 3.13], [1.9, 10.52, 2.72], [4.85, 8.24, 2.48], [5.44, 3.49, 8.29], [14.13, 9.23, 5.54], [1.67, 6.65, 1.8], [11.64, 7.42, 6.93]], "Sb": [[5.2, 13.33, 14.63], [0.49, 14.01, 1.07], [12.7, 4.29, 8.81], [11.86, 0.37, 7.31], [11.52, 10.94, 11.34], [7.56, 8.93, 14.55], [0.73, 3.56, 4.98], [10.81, 12.77, 4.0], [8.34, 6.46, 8.86], [11.29, 5.13, 3.57], [14.06, 14.33, 10.86], [10.65, 15.02, 2.2], [0.67, 6.69, 8.22], [12.82, 13.51, 15.01], [13.15, 13.46, 5.56], [2.53, 5.32, 6.5], [0.28, 12.19, 9.35], [5.16, 13.99, 6.86], [8.06, 6.28, 0.73], [6.77, 2.76, 10.51], [9.78, 10.27, 0.77], [5.35, 13.38, 10.96], [6.66, 12.27, 8.68], [5.63, 5.01, 14.71], [14.13, 12.17, 12.75], [12.94, 3.79, 1.56], [0.39, 1.53, 14.62], [14.37, 5.77, 12.68], [1.04, 13.95, 7.12], [10.42, 2.95, 0.41], [2.59, 7.52, 10.2], [9.06, 7.98, 12.2], [6.68, 11.58, 12.8], [8.9, 3.58, 8.83], [3.41, 4.91, 11.15], [14.02, 9.86, 0.74], [5.79, 2.5, 1.93], [1.84, 12.91, 13.5], [8.99, 1.2, 4.28], [13.48, 9.88, 9.33], [7.86, 14.2, 0.56], [4.6, 3.6, 4.36], [4.96, 0.85, 13.22], [9.8, 0.21, 11.68], [3.08, 11.55, 11.13], [3.57, 11.77, 5.98], [5.48, 10.55, 1.31], [5.18, 9.33, 6.2]], "Te": [[11.81, 6.88, 9.5], [3.68, 12.36, 3.21], [0.42, 8.27, 11.86], [7.92, 0.3, 9.5], [1.71, 0.56, 12.28], [9.73, 5.13, 13.7], [1.8, 4.69, 13.53], [2.71, 1.53, 4.78], [2.85, 3.13, 8.23], [2.52, 8.19, 3.8], [14.23, 7.11, 1.03], [3.22, 14.68, 8.83], [11.71, 2.9, 5.37], [14.56, 0.17, 3.78], [9.21, 13.82, 6.06], [14.43, 10.95, 3.49], [3.55, 1.27, 0.71], [13.56, 6.65, 5.26], [11.61, 8.74, 13.22], [10.52, 8.34, 2.81], [7.82, 10.17, 5.94], [11.91, 10.11, 6.84], [6.52, 0.05, 3.17], [1.2, 9.3, 7.11], [14.9, 4.02, 10.53], [8.77, 3.81, 2.62], [1.8, 4.15, 2.41], [1.73, 10.19, 0.11], [12.65, 0.97, 13.69], [11.44, 13.67, 9.72], [14.6, 1.24, 7.86], [9.41, 6.23, 6.16], [9.64, 12.95, 13.44], [6.66, 2.69, 6.11], [5.58, 6.15, 8.26], [3.82, 7.17, 0.23], [4.53, 9.66, 12.65], [5.06, 9.92, 8.95], [9.01, 10.02, 10.25], [7.84, 11.62, 2.44], [10.96, 3.22, 10.74], [7.66, 1.59, 13.9], [6.02, 5.89, 12.06], [6.43, 6.6, 3.68]]}}, "density": {"method": "The volume that VASP's r²SCAN+rVV10 gave after the learned potential's quench.", "known_error": "It was about 4% under the measured density in 32 chalcogenide glasses and films.", "g_per_cm3": 5.87}, "thermal_conductivity": {"method": "Calculated by the harmonic theory of Allen and Feldman, in r²SCAN+rVV10 without spin, by our plane-wave PAW DFT code. That relaxed the cell's atoms again at its volume, to 0.003 eV/Å, and found its force constants by perturbation theory, at 420 eV and Γ. They were interpolated to 4×4×4 wavevectors. The long-ranged forces of the Born charges are left out in this cell, where the filled and empty levels at that k-point, which may be a defect's, lie within 0.5 eV, and the levels there are smeared by 0.05 eV. A mode's diffusivity sums its couplings to the others by the heat flux, and we gave that sum's delta function a Gaussian's standard deviation of 0.28 meV, which is four spacings of the lower half of the modes. The modes have Bose–Einstein statistics, and the structure is frozen at every temperature. Anharmonicity, the long free paths of sound waves, any electrons' heat and a film's interfaces are left out.", "known_error": "It usually reads low, and it failed its check on changes. For about 35 chalcogenide glasses and films at room temperature, it gave a median of about 0.75 of the measured value, and 0.6 to 1.15 for eight in ten. Most bulk selenides read about 0.7, as did Ge₂Sb₂Te₅, the best-measured film, while one laboratory's films and two Te-rich glasses mostly read high. It followed the changes among bulk Ge–Ga–Se glasses, but among like tellurides it did worse than assuming none. Other temperatures are unchecked, and many such glasses soften or crystallise below 600 K.", "cautions": ["Some of these results are doubtful; see the notes after them."], "at_300_k_w_per_m_k": 0.158, "along_x_y_and_z_at_300_k_w_per_m_k": [0.167, 0.146, 0.162], "by_temperature_w_per_m_k": {"100 K": 0.148, "150 K": 0.154, "200 K": 0.157, "250 K": 0.158, "300 K": 0.158, "400 K": 0.159, "500 K": 0.159, "600 K": 0.159}, "notes_on_the_results": {"cautions": ["In this cell, the Bragg reflections are near or over our limit for a glass, so there may be some crystalline order.", "In this cell, some interpolated modes away from Γ are imaginary, and are left out."]}}, "run_times": ["r²SCAN+rVV10 relaxation, perturbation theory and Allen–Feldman sums in our DFT code (100 atoms): 4,100 s on 16 vCPUs (AMD EPYC)."]}